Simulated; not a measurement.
{"formula": "Ba3V4(PO4)6", "space_group": "P2_1", "property": "refractive index and optical absorption", "method": {"name": "r²SCAN+U by independent particles, moved to HSE06's gap, without excitons, local fields, phonons or spin–orbit coupling", "program": "dft", "known_error": "We have no test on magnets, and in our tests on 54 other crystals with direct gaps over 1.2 eV, it missed the refractive index measured below the gap by 3% on average."}, "notes": ["The onsets share the error of HSE06's gap. In our tests on seven magnetic oxides of Ti or V, HSE06's gap was 0.9 to 2.2 eV wider than the measured one.", "Coordinates of k are in the reciprocal axes of the conventional cell.", "The remaining notes are on the crystal's structure and ground state.", "In our tests on oxides, the gap in r²SCAN with a U missed measured ones by 0.5 eV on average, and was about as often too wide as too narrow.", "r²SCAN+U can choose the wrong magnetic order, or give one to a crystal that really has none."], "caution": "Some of these results are doubtful; see the notes after them.", "values": {"refractive_index_at_long_wavelengths": 1.74, "electronic_permittivity": 3.02, "refractive_index_at_589_nm": 1.77, "refractive_index_at_589_nm_by_polarisation": {"at 15° from c": 1.75, "along b": 1.76, "at 15° from a": 1.78}, "birefringence_at_long_wavelengths": 0.031, "birefringence_at_589_nm": 0.036, "abbe_number": 32, "onset_of_direct_absorption_at_1_per_μm_eV": 3.23, "onset_above_band_gap_eV": 0.14, "onset_of_direct_absorption_at_10_per_μm_eV": 5.34, "direct_absorption_at_589_nm_per_μm": 0, "efficiency_of_an_ideal_solar_cell_0.5_μm_thick_by_direct_absorption_percent": 2.6}, "structure": {"cell": {"a": 9.888, "b": 9.925, "c": 9.967, "beta": 90.09}, "sites": [["Ba", "2a", 0.0717, 0, 0.1962], ["Ba", "2a", 0.2925, 0.2418, 0.9542], ["Ba", "2a", 0.4303, 0.8676, 0.6648], ["V", "2a", 0.0808, 0.8507, 0.8328], ["V", "2a", 0.1467, 0.2964, 0.5995], ["V", "2a", 0.3564, 0.5929, 0.1041], ["V", "2a", 0.4092, 0.0261, 0.3363], ["P", "2a", 0.0392, 0.6622, 0.1162], ["P", "2a", 0.1256, 0.9824, 0.5234], ["P", "2a", 0.2312, 0.3144, 0.2912], ["P", "2a", 0.2763, 0.5676, 0.7897], ["P", "2a", 0.3698, 0.9042, 0.0202], ["P", "2a", 0.4576, 0.2141, 0.6274], ["O", "2a", 0.0131, 0.5109, 0.0996], ["O", "2a", -0.0043, 0.7263, 0.9803], ["O", "2a", 0.0113, 0.9023, 0.4571], ["O", "2a", 0.0481, 0.2342, 0.7791], ["O", "2a", 0.0917, 0.1323, 0.5104], ["O", "2a", 0.0808, 0.2932, 0.261], ["O", "2a", 0.1597, 0.9421, 0.6673], ["O", "2a", 0.1892, 0.6889, 0.1443], ["O", "2a", 0.1991, 0.7011, 0.7803], ["O", "2a", 0.1978, 0.4609, 0.7124], ["O", "2a", 0.23, 0.9257, 0.9541], ["O", "2a", 0.2575, 0.3554, 0.4353], ["O", "2a", 0.2521, 0.9523, 0.4367], ["O", "2a", 0.2827, 0.5152, 0.9361], ["O", "2a", 0.3012, 0.411, 0.1922], ["O", "2a", 0.2984, 0.1757, 0.2563], ["O", "2a", 0.3112, 0.2137, 0.6827], ["O", "2a", 0.3515, 0.9353, 0.1686], ["O", "2a", 0.4188, 0.5958, 0.7378], ["O", "2a", 0.4282, 0.7622, 0.0009], ["O", "2a", 0.4558, 0.6429, 0.2668], ["O", "2a", 0.463, 1.0061, 0.9491], ["O", "2a", 0.4662, 0.1317, 0.4986], ["O", "2a", 0.4969, 0.8575, 0.4032]], "relaxed_in": "r²SCAN+U (U = 1 eV on V)", "starting_structure": "a calculated one from the Materials Project"}, "ground_state": {"method": "r²SCAN+U", "program": "dft", "energy_above_hull_meV_per_atom": 0, "magnetic_order": "ferromagnetic", "kind_of_order_is_decided_in_this_method": false}, "notes_on_the_results": {"notes": ["Every transition is moved up by 1.65 eV, which makes the least direct gap 3.09 eV, as in HSE06. That is also its band gap.", "The transition across r²SCAN+U's least direct gap, at the zone-boundary point k = (0, 0, 0.5), is forbidden or nearly so: its Kane energy 2|p|²/m is under 0.01 eV. No transition at that point up to 3.0 eV higher has a mean Kane energy of 1 eV.", "The polarisations' onsets lie close together: their spread, from where one reaches 1 per μm to where all do, is 0.03 eV.", "Up to 10 eV, the mean ε₂, smoothed by 0.1 eV, has peaks of 0.40 at 3.5 eV, 1.1 at 5.5 eV, 1.1 at 6.9 eV and 1.9 at 8.2 eV.", "Sunlight (AM1.5G) offers 1.4 mA/cm² above the band gap of 3.09 eV, of which a film 500 nm thick on a mirror, with no reflection at its front, absorbs 1.0. With only the radiative loss of a perfect absorber with that gap, a film's efficiency would be 2.6%. That is as uncertain as the absorption near the edge.", "The shift exceeds the gap that it corrects, so the strength of the absorption near the edge is uncertain. Where that absorption is strong, the index is uncertain too, even at long wavelengths. In a magnet one shift for all transitions is crude, and those within an ion's own shell, which colour many such crystals, are missing.", "The remaining notes are on the crystal's structure and ground state.", "The magnetic order is undecided, since the lowest states are too close to rank with confidence.", "The gap depends on the order: in r²SCAN+U and on the same k-points, another state, with opposed spins and no net moment, has a gap that is 0.10 eV wider."]}, "run_times": {"this_property": ["HSE06 single point with band energies (74 atoms, 4 k-points, bands at 4 k-points, spin-polarised): 2.4 min on 32 vCPUs (Intel Xeon).", "r²SCAN+U single point with independent-particle optics (74 atoms, 48 k-points, 546 bands, k·p interpolation between the k-points, spin-polarised): 15 min on 16 vCPUs (Intel Xeon).", "r²SCAN+U single point with independent-particle optics (74 atoms, 48 k-points, 1 k-point for the optics, 163 empty bands, spin-polarised): 30 min on 16 vCPUs (Intel Xeon).", "Together these used 13 vCPU-hours."]}}